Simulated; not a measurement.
{"formula": "Th4Pd10In21", "space_group": "C2/m", "property": "relaxed structure and formation energy", "method": {"name": "r²SCAN", "program": "our DFT code", "known_error": "On alloys and other crystals with few anions or none in our tests, it missed measured formation enthalpies by 0.05 eV per atom and volumes by 1.5% on average. Its competing phases and elements may have used any of our builds. Put on one zero, their energies agreed within 0.13 meV per atom in nine of ten, but about one magnetic run in fifty ended in another state."}, "notes": ["A learned potential took the relaxation's first steps, and DFT finished it. No distortion of lower symmetry was looked for, except any that an order of spins or orbitals brings, so the crystal may be unstable against one.", "The values with spin–orbit coupling rest on a further run, with no atom moved. All the others leave it out. In our tests on ThN and ThTe, the coupling raised the formation energy by 0.01 eV per atom in our DFT code, but by 0.06 and 0.03 in VASP.", "The hull is built from a list of measured and predicted phases of these elements, in the same method. Most of those were relaxed by a learned potential and then loosely by DFT, which in a few left the potential's cell as it was.", "In our tests the cohesive energies of 22 transition metals missed by 0.4 eV per atom on average, and a compound carries its elements' errors in proportion.", "In our tests the cohesive energies of Th to Cm missed by up to 1 eV per atom.", "The states at the Fermi level are averaged over about 0.1 eV.", "A label such as Th1 counts that element's sites, in the structure's order.", "The formation energy is relative to fcc Th, fcc Pd (ferromagnetic in r²SCAN, unlike the real metal; the moments lower that metal by about 10 meV per Pd atom) and tetragonal In.", "Our list of phases has no other structure of this formula, so none was compared.", "Thorium has no stable isotope, so this crystal is radioactive."], "values": {"formation_energy_eV_per_atom": -0.568, "energy_above_hull_meV_per_atom": 3, "cohesive_energy_eV_per_atom": 3.86, "band_gap_eV": 0.0, "states_at_fermi_level_per_eV_per_atom": 0.29, "unenhanced_sommerfeld_coefficient_mJ_per_K2_per_mol_of_atoms": 0.69, "density_g_per_cm3": 9.72, "volume_Å3_per_atom": 21.49, "magnetic_order": "none", "formation_energy_with_spin_orbit_eV_per_atom": -0.568, "band_gap_with_spin_orbit_eV": 0.0, "states_at_fermi_level_with_spin_orbit_per_eV_per_atom": 0.29, "dimensions_of_bonding": 3, "is_polar": false, "nearest_neighbours_Å": {"Pd–In": 2.67, "Th–In": 3.22}, "neighbours": {"Th1": "11 In at 3.23 to 3.95 Å and 4 Pd (2 at 3.32 and 2 at 3.43 Å)", "Th2": "11 In (10 at 3.22 to 3.52 and 1 at 3.98 Å) and 4 Pd (2 at 3.25 and 2 at 3.40 Å)", "Pd1 and Pd2": "7 In at 2.72 to 2.91 Å, 2 Th at 3.25 to 3.32 Å and 1 Pd at 3.26 Å", "Pd3": "7 In at 2.67 to 2.84 Å and 2 Th at 3.40 Å", "Pd4": "8 In (7 at 2.78 to 2.85 and 1 at 3.21 Å) and 2 Th at 3.43 Å", "Pd5": "9 In at 2.81 to 2.87 Å", "In1": "4 Pd at 2.81 Å and 8 In (2 at 2.95, 2 at 2.98 and 4 at 3.22 Å)", "In2 and In4": "3 Pd at 2.76 to 2.87 Å, 7 In at 2.95 to 3.48 Å and 2 Th at 3.22 to 3.23 Å", "In3": "4 Pd (1 at 2.72, 2 at 2.78 and 1 at 2.81 Å), 5 In (2 at 3.09 and 3 at 3.17 Å) and 1 Th at 3.38 Å", "In5 and In8": "4 Pd at 2.78 to 2.85 Å, 5 In at 3.17 to 3.29 Å and 3 Th at 3.32 to 3.48 Å", "In6 and In7": "3 Pd at 2.77 to 2.82 Å, 6 In at 3.04 to 3.50 Å and 3 Th at 3.30 to 3.45 Å", "In9": "3 Pd (1 at 2.67, 1 at 2.83 and 1 at 2.86 Å), 10 In at 3.22 to 3.50 Å and 2 Th at 3.95 and 3.98 Å", "In10": "5 Pd (1 at 2.82, 2 at 2.89 and 2 at 2.91 Å), 6 In at 3.17 to 3.37 Å and 2 Th at 3.52 and 3.58 Å", "In11": "4 Pd (3 at 2.85 and 1 at 3.21 Å), 6 In at 2.96 to 3.26 Å and 1 Th at 3.41 Å"}, "lowest_mixture_of_other_formulas": [{"formula": "Th2Pd3In5", "space_group": "Cmc2_1", "share_of_atoms": 0.381, "formation_energy_eV_per_atom": -0.667, "structure_is_from": "Alexandria"}, {"formula": "ThPd2In7", "space_group": "I4/mmm", "share_of_atoms": 0.381, "formation_energy_eV_per_atom": -0.483, "structure_is_by_analogy": true}, {"formula": "Pd2In3", "space_group": "P-3m1", "share_of_atoms": 0.238, "formation_energy_eV_per_atom": -0.556, "structure_is_from": "the Materials Project"}], "energy_above_that_mixture_meV_per_atom": 3}, "structure": {"cell": {"a": 23.224, "b": 4.514, "c": 17.449, "beta": 124.66}, "sites": [["Th", "4i", 0.2703, 0, 0.6712], ["Th", "4i", 0.3789, 0, 0.1708], ["Pd", "4i", 0.0095, 0, 0.6906], ["Pd", "4i", 0.1555, 0, 0.3865], ["Pd", "4i", 0.2488, 0, 0.8838], ["Pd", "4i", 0.3612, 0, 0.3951], ["Pd", "4i", 0.4763, 0, 0.89], ["In", "2a", 0, 0, 0], ["In", "4i", 0.0424, 0, 0.8696], ["In", "4i", 0.0994, 0, 0.4926], ["In", "4i", 0.1141, 0, 0.2027], ["In", "4i", 0.1312, 0, 0.695], ["In", "4i", 0.2013, 0, 0.0005], ["In", "4i", 0.2478, 0, 0.2055], ["In", "4i", 0.3009, 0, 0.4986], ["In", "4i", 0.3838, 0, 0.9465], ["In", "4i", 0.4374, 0, 0.7049], ["In", "4i", 0.4891, 0, 0.4079]], "relaxed_in": "r²SCAN", "before_relaxation": {"source": "a calculated one from the Open Quantum Materials Database", "space_group": "C2/m", "cell": {"a": 23.318, "b": 4.535, "c": 17.539, "beta": 124.59}, "sites": [["Th", "4i", 0.2699, 0, 0.6709], ["Th", "4i", 0.3786, 0, 0.1704], ["Pd", "4i", 0.0098, 0, 0.691], ["Pd", "4i", 0.1555, 0, 0.3857], ["Pd", "4i", 0.2478, 0, 0.8841], ["Pd", "4i", 0.3595, 0, 0.3934], ["Pd", "4i", 0.476, 0, 0.8894], ["In", "2a", 0, 0, 0], ["In", "4i", 0.0425, 0, 0.8692], ["In", "4i", 0.0994, 0, 0.493], ["In", "4i", 0.1149, 0, 0.2027], ["In", "4i", 0.1318, 0, 0.6962], ["In", "4i", 0.2006, 0, 0], ["In", "4i", 0.2472, 0, 0.2048], ["In", "4i", 0.3007, 0, 0.4981], ["In", "4i", 0.3836, 0, 0.947], ["In", "4i", 0.4372, 0, 0.7043], ["In", "4i", 0.4884, 0, 0.4077]]}}, "notes_on_the_results": {"notes": ["The relaxed crystal is itself among the listed phases, one built by analogy with a form of Ce₄Pd₁₀In₂₁.", "No lower state came from starting with parallel or opposed spins."]}, "run_times": {"relaxation_and_ground_state": ["The learned potential PET-MAD, first guess at the structure, which DFT may not use (35 atoms): 13 s on 4 vCPUs (AMD EPYC).", "Our DFT code, r²SCAN single point, 13 runs: from 12 s (35 atoms, 60 k-points, light settings) to 4.9 min (70 atoms, 40 k-points, spin-polarised, light settings) on 16 vCPUs, summing to 16 min.", "Our DFT code, r²SCAN relaxation (35 atoms, 54 k-points, 5 steps): 1.8 min on 16 vCPUs (Intel Xeon).", "Our DFT code, r²SCAN single point with band energies (35 atoms, 81 k-points, bands at 114 k-points): 74 s on 16 vCPUs (Intel Xeon).", "Our DFT code, r²SCAN single point with density of states (35 atoms, 40 k-points, 320-point k-mesh for the density of states): 1.8 min on 16 vCPUs (Intel Xeon).", "Our DFT code, r²SCAN+SOC single point with density of states (35 atoms, 40 k-points, 320-point k-mesh for the density of states): 2.6 min on 16 vCPUs (AMD EPYC).", "Together these used 6.2 vCPU-hours."]}}